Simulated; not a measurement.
{"site": "a vacancy of O", "place": "4.7 Å into the amorphous Si₄O₅N₂ from interface 1, Si(001) under Si₄O₅N₂", "stack": "Si₄O₅N₂ on Si(001)", "model": "The clean cell has 236 atoms and is 11.5 × 11.5 Å in the plane. It repeats 18 Å of Si and 11 Å of amorphous Si₄O₅N₂, with no vacuum. In the plane the Si has r²SCAN's lattice constant (a = 5.444 Å). The film is one small, fully bonded network of about 2.4 g/cm³, which stands in for the glass. The channel's atoms with one, two and three bonds to O or N number 4, 4 and 1 at interface 1, and 4, 5 and 3 at interface 2. The cell is one of 48 networks that were annealed by switching bonds under a model of springs, with six H atoms on chosen sorts of site. The learned potential PET-MAD relaxed the lowest, and r²SCAN chose among eight for a low energy, a clean gap, a small field in the channel and a usual density. The cell was aged until 47 anneals and pushes with PET-MAD proposed nothing that r²SCAN put 0.01 eV lower. r²SCAN then relaxed its atoms and its period. A real interface has many local structures, and this is only one.", "method": "Plane-wave PAW DFT in our DFT code, with waves that fade out about a cutoff of 510 eV and end at 561, the one k-point (¼, ¼, ¼) and 0.01 eV of Gaussian smearing. A model of springs sketched routes for this step, with its possible partners and the sides from which they meet. PET-MAD and another learned potential followed those, and proposed 5 routes. The meta-GGA r²SCAN took a single point at each one's top, and relaxed the ends of each, with all atoms free in a fixed lattice. It ran a climbing-image nudged elastic band of five inner images on 3 of them, and the one with about the lowest top is given, with a preference for the named bonds and for low ends. The screened hybrid HSE06 then relaxed that route's ends and band again. The values in the double range-separated hybrid HISS are single points on HSE06's structures. The values in r²SCAN+rVV10 and the GGA RPBE are single points on r²SCAN's structures. The periodic images of each stage's fitted dipole are removed by this study's own model of layered dielectrics. Every functional's start, top and end were solved with a search for lower electronic states. This is one step at one site of one model, and another mechanism can be lower. The energies have no vibrations, tunnelling or temperature.", "known_errors": "Against 10 measured activation energies of H₂'s reaction with dangling bonds and of the H's loss, with zero-point terms, HSE06 was 0.35 eV off on average (16% of their size). That missed our marks, but beat predicting no change between like cases. The others' mean misses were: HISS 0.36 eV (17%), r²SCAN 0.39 eV (18%). At the Si and Ge of a channel, its barriers counted from H₂ in the gas were on average 0.33 eV too low (21%), and its energies to free an H atom 0.48 eV too high (18%). Some of the measured barriers count from H₂ dissolved in the oxide, which could move that first error by 0.1 eV (6%) either way. Those are all in Si, SiGe, SiC or SiO₂, and no other material's, passivant's or step's energy was checked. In 162 cases drawn at random, a wider search from another seed found a top over 0.1 eV lower in r²SCAN for 11, by up to 1.05 eV (65% of its barrier). In 124 cases, VASP's r²SCAN barrier on the same structures differed by 0.01 eV on average (0.9%). A site alone was relaxed once from the clean stack's structure, with no search for lower forms. ", "notes": ["The path was begun for the named step, so a more direct one between these ends can be much lower.", "In HSE06 and r²SCAN the step between the relaxed ends differs from its name, as Si155–Si171 is parted at both ends.", "In HSE06 and r²SCAN an atom over 5 Å away moves by over 0.4 Å between the ends, so the energies may include a change in the stack itself."], "conventions": "The reaction energy is the end's less the start's. Each is this route's own local minimum, with the reactants or the products side by side, and their lowest form can lie well under it. Atoms keep their numbers in the clean stack, but for added ones and the site's own H, which follow those, and z runs across the layers. Each near atom is given in one periodic image, so a bond may cross the cell's edge. An IAO charge is an atom's charge in our DFT code's intrinsic atomic orbitals.", "bonds_in_HSE06": {"broken": ["H237–H238"], "formed": ["Si155–H237", "Si171–H238"]}, "barrier_eV": {"HSE06": 1.14, "HISS": 1.16, "r²SCAN": 1.17, "r²SCAN+rVV10": 1.18, "RPBE": 1.29}, "reverse_barrier_eV": {"HSE06": 3.88, "HISS": 4.22, "r²SCAN": 3.81, "r²SCAN+rVV10": 3.76, "RPBE": 3.49}, "reaction_energy_eV": {"HSE06": -2.75, "HISS": -3.06, "r²SCAN": -2.64, "r²SCAN+rVV10": -2.58, "RPBE": -2.2}, "eV over the neutral site alone and H₂ in the gas": {"start": {"HSE06": 0.18, "HISS": 0.14, "r²SCAN": 0.11, "r²SCAN+rVV10": 0.01, "RPBE": 0.41}, "top": {"HSE06": 1.31, "HISS": 1.29, "r²SCAN": 1.28, "r²SCAN+rVV10": 1.2, "RPBE": 1.7}, "end": {"HSE06": -2.57, "HISS": -2.93, "r²SCAN": -2.53, "r²SCAN+rVV10": -2.56, "RPBE": -1.79}}, "agreement_of_the_functionals": {"spread_of_the_barrier": "0.15 eV, or 13% of HSE06's barrier", "all_give_the_reaction_energy_one_sign": true}, "paths": {"HSE06": {"distance_along_it_angstrom": [0.0, 0.94, 2.08, 3.7, 4.9, 6.18, 7.55], "uncorrected_energy_eV": [0.0, 0.03, 0.16, 1.14, -1.64, -2.6, -2.75], "lengths_angstrom": {"Si155–Si171": [2.84, 2.84, 2.97, 3.34, 3.59, 3.78, 3.92], "Si155–H237": [3.13, 3.06, 2.71, 1.8, 1.47, 1.46, 1.46], "Si171–H238": [3.21, 3.26, 2.72, 2.17, 1.47, 1.45, 1.45], "H237–H238": [0.74, 0.74, 0.74, 0.87, 1.7, 2.07, 2.16]}}, "r²SCAN": {"distance_along_it_angstrom": [0.0, 0.86, 1.86, 2.78, 4.15, 5.38, 6.77], "uncorrected_energy_eV": [0.0, 0.09, 0.53, 1.17, -1.83, -2.5, -2.64], "lengths_angstrom": {"Si155–Si171": [2.84, 2.93, 3.1, 3.31, 3.62, 3.77, 3.91], "Si155–H237": [3.14, 2.86, 2.34, 1.8, 1.47, 1.46, 1.46], "Si171–H238": [3.23, 2.83, 2.53, 2.15, 1.45, 1.45, 1.45], "H237–H238": [0.74, 0.74, 0.76, 0.89, 1.81, 2.05, 2.18]}}}, "hydrogen's_vibrations_in_r²SCAN": {"moving_atoms_with_all_others_held": ["H237", "H238"], "harmonic_modes_per_cm": {"start": [221, 282, 339, 399, 485, 4407], "top": ["872i", 509, 943, 1019, 1515, 2406], "end": [777, 836, 843, 938, 2290, 2373], "H₂ in the gas": [4437]}, "zero_point_energy_to_add_eV": {"barrier": {"H": 0.016, "D": 0.011}, "top_over_H₂_in_the_gas": {"H": 0.12, "D": 0.09}, "reverse_barrier": {"H": -0.103, "D": -0.073}, "reaction_energy": {"H": 0.119, "D": 0.084}}}, "rates": {"about": "Estimates as (kT/h) exp(−barrier/kT), with any zero-point term above, and with no entropy or tunnelling. They are for atoms that already lie as at that end, so the supply of a reactant isn't in them. A barrier under 0.15 eV has none, nor has a path with no top between its ends, or an end that is held or that lies over a dip. The isotope ratio is from the harmonic partition functions of the modes above. An error of 0.1 eV is a factor of 18 at 125 °C, and of 6 at 400 °C.", "forward at 125 °C": {"log10_per_second": {"HSE06": -1.7, "HISS": -2.0, "r²SCAN": -2.1, "r²SCAN+rVV10": -2.2, "RPBE": -3.6}, "spread_in_decades": 1.9, "rate_over_that_with_D_for_every_moving_H": 1.8}, "forward at 400 °C": {"log10_per_second": {"HSE06": 4.5, "HISS": 4.3, "r²SCAN": 4.3, "r²SCAN+rVV10": 4.2, "RPBE": 3.4}, "spread_in_decades": 1.1, "rate_over_that_with_D_for_every_moving_H": 1.9}, "reverse at 125 °C": {"log10_per_second": {"HSE06": -34.9, "HISS": -39.2, "r²SCAN": -34.0, "r²SCAN+rVV10": -33.4, "RPBE": -30.0}, "spread_in_decades": 9.2, "rate_over_that_with_D_for_every_moving_H": 2.5}, "reverse at 400 °C": {"log10_per_second": {"HSE06": -15.1, "HISS": -17.7, "r²SCAN": -14.6, "r²SCAN+rVV10": -14.2, "RPBE": -12.2}, "spread_in_decades": 5.5, "rate_over_that_with_D_for_every_moving_H": 1.8}}, "electrons_in_HSE06": {"gap of Si, eV": 1.13, "start": {"iao_charges": {"H237": 0.03, "H238": -0.04, "Si171": 1.26, "Si155": 1.35}}, "top": {"iao_charges": {"H237": 0.01, "H238": 0.04, "Si171": 0.99, "Si155": 1.6}, "localised orbitals over the valence edge of Si": [{"eV": -0.54, "spin": "both", "filling": 1.0, "largest_shares": {"Si171": 0.28, "H238": 0.13, "H237": 0.09, "N129": 0.07}}]}, "end": {"iao_charges": {"H237": -0.2, "H238": -0.16, "Si171": 1.47, "Si155": 1.53}}}, "ends_in_HSE06": {"start": [{"atom": "H237", "bonds_angstrom": {"H238": 0.743}}, {"atom": "H238", "bonds_angstrom": {"H237": 0.743}}, {"atom": "Si171", "bonds_angstrom": {"O185": 1.625, "O203": 1.672, "N129": 1.751}, "bond_angles_degrees": [99.7, 100.4, 109.2]}, {"atom": "Si155", "bonds_angstrom": {"O200": 1.622, "O209": 1.656, "N138": 1.732}, "bond_angles_degrees": [101.8, 104.5, 112.1]}], "end": [{"atom": "H237", "bonds_angstrom": {"Si155": 1.463}}, {"atom": "H238", "bonds_angstrom": {"Si171": 1.453}}, {"atom": "Si171", "bonds_angstrom": {"H238": 1.453, "O203": 1.609, "O185": 1.618, "N129": 1.727}, "bond_angles_degrees": [106.1, 107.6, 108.4, 108.7, 112.9, 113.0]}, {"atom": "Si155", "bonds_angstrom": {"H237": 1.463, "O209": 1.612, "O200": 1.618, "N138": 1.726}, "bond_angles_degrees": [106.3, 107.3, 107.5, 109.6, 112.1, 113.9]}]}, "near_atoms_in_HSE06_angstrom": {"start": {"H238": [1.6, -0.29, -0.51], "H237": [1.78, -0.92, -0.16], "Si155": [-0.51, 0.63, 1.3], "Si171": [-1.5, -0.02, -1.28], "H148": [1.41, 1.88, -0.59], "N129": [-0.25, -0.21, -2.49], "N138": [-0.61, -0.78, 2.31], "O209": [0.96, 1.29, 1.66], "O200": [-1.52, 1.8, 1.78], "O194": [1.75, -2.2, 1.67], "O185": [-2.31, 1.35, -1.57], "Si166": [0.69, -1.74, 2.83], "Si118": [0.38, 1.28, -3.24], "Si169": [0.35, -1.83, -2.92], "O204": [-2.3, -2.48, 1.38], "O203": [-2.6, -1.15, -1.84], "Si164": [-2.14, -1.48, 2.64], "O206": [-0.11, -3.11, -1.95], "N139": [2.11, 1.24, -3.03], "N134": [-0.41, 2.83, -2.67], "O223": [1.96, -1.54, -3.09], "Si183": [2.06, 2.35, 2.24], "Si160": [2.97, -0.27, -3.11], "O229": [-3.25, -0.33, 2.8], "Si157": [-2.13, 2.64, -2.53], "O215": [3.97, -0.51, -1.87], "O195": [1.44, -0.85, 3.94], "Si152": [-2.54, 2.95, 2.27], "Si170": [3.23, -2.74, 2.04], "O190": [4.15, -2.81, 0.71], "Si165": [-3.58, -1.27, -3.18], "O187": [-3.51, 0.0, -4.17]}, "top, those over 0.1 Å from the start": {"H238": [0.0, 0.0, 0.0], "H237": [0.81, 0.03, 0.31], "Si155": [-0.29, 0.69, 1.57], "Si171": [-1.7, -0.14, -1.34], "H148": [1.39, 1.91, -0.46], "N129": [-0.34, -0.27, -2.53], "N138": [-0.55, -0.75, 2.4], "O209": [1.12, 1.38, 1.95], "O200": [-1.38, 1.85, 1.74], "O185": [-2.48, 1.26, -1.73], "O203": [-2.75, -1.26, -2.01], "Si183": [2.22, 2.5, 2.34], "Si157": [-2.2, 2.58, -2.6], "O215": [3.89, -0.52, -1.81], "Si165": [-3.73, -1.3, -3.31], "O187": [-3.66, -0.02, -4.28]}, "end, those over 0.1 Å from the start": {"H238": [-1.45, -0.78, -0.26], "H237": [-0.56, 1.09, 0.35], "Si155": [-0.31, 1.01, 1.79], "Si171": [-1.72, -0.34, -1.62], "H148": [1.46, 1.85, -0.42], "N129": [-0.31, -0.35, -2.62], "N138": [-0.53, -0.59, 2.4], "O209": [1.23, 1.42, 2.03], "O200": [-1.28, 2.11, 2.47], "O194": [1.82, -2.05, 1.67], "O185": [-2.38, 1.13, -1.68], "Si166": [0.78, -1.6, 2.84], "Si118": [0.33, 1.18, -3.27], "Si169": [0.35, -1.95, -2.99], "O204": [-2.13, -2.44, 1.47], "O203": [-2.79, -1.38, -2.22], "Si164": [-2.04, -1.35, 2.68], "O206": [-0.1, -3.21, -1.99], "N139": [2.04, 1.15, -3.0], "N134": [-0.47, 2.7, -2.69], "Si183": [2.28, 2.58, 2.35], "O229": [-3.17, -0.2, 2.75], "Si157": [-2.18, 2.47, -2.56], "O215": [3.9, -0.54, -1.81], "O195": [1.53, -0.75, 3.98], "Si152": [-2.53, 3.12, 2.45], "Si170": [3.29, -2.64, 2.05], "Si165": [-3.84, -1.39, -3.46], "O187": [-3.75, -0.09, -4.39]}}, "other_routes_in_r²SCAN": ["Its top lies 0.18 eV over the given one's, and in it Si155–Si171 doesn't change as named.", "Its top lies 0.18 eV over the given one's, and in it Si155–Si171 doesn't change as named."], "run_times": ["r²SCAN relaxation in our DFT code (236 atoms): 60 s on 16 vCPUs (AMD EPYC).", "r²SCAN single point with a search for lower states in our DFT code, 5 runs (235 to 237 atoms): 93 to 775 s each on 16 vCPUs (AMD EPYC, Intel Xeon).", "sketches of the reaction's routes from a model of springs: 3 s on 2 vCPUs (AMD EPYC).", "searches for saddles and their ends with a learned potential, and not DFT (237 atoms): 27 s on one shared H100.", "r²SCAN single point in our DFT code, 5 runs (237 atoms): 31 to 51 s each on 16 vCPUs (AMD EPYC, Intel Xeon, Intel Xeon 6975P-C).", "r²SCAN relaxation of a reaction's end in our DFT code, 11 runs (235 to 237 atoms): 78 to 253 s each on 16 vCPUs (AMD EPYC, AMD EPYC 9755, Intel Xeon, Intel Xeon 6975P-C).", "search of the reaction's routes with the learned potential PET-MAD (237 atoms): 1,076 s on 16 vCPUs (AMD EPYC).", "r²SCAN elastic band in our DFT code, 3 runs (237 atoms): 1,463 to 1,780 s each on 16 vCPUs (Intel Xeon).", "HSE06 relaxation in our DFT code (236 atoms): 245 s on 16 vCPUs (AMD EPYC).", "HSE06 single point with a search for lower states in our DFT code (236 atoms): 29 s on one H200.", "HSE06 relaxation of a reaction's end in our DFT code, 2 runs (237 atoms): 461 to 616 s each on 16 vCPUs (AMD EPYC 9755, Intel Xeon).", "HSE06 elastic band in our DFT code (237 atoms): 3,620 s on 32 vCPUs (AMD EPYC 9755).", "HSE06 single point with a search for lower states in our DFT code, 4 runs (235 to 237 atoms): 30 to 43 s each on one H100.", "HSE06 relaxation of a reaction's end in our DFT code (235 atoms): 19 s on one H100.", "HISS single point with a search for lower states in our DFT code, 4 runs (235 to 237 atoms): 48 to 65 s each on one H100.", "HISS single point with a search for lower states in our DFT code (236 atoms): 48 s on one H200.", "RPBE single point with a search for lower states in our DFT code, 5 runs (235 to 237 atoms): 75 to 181 s each on 16 vCPUs (AMD EPYC, Intel Xeon).", "r²SCAN+rVV10 single point with a search for lower states in our DFT code, 5 runs (235 to 237 atoms): 178 to 497 s each on 16 vCPUs (AMD EPYC, Intel Xeon).", "r²SCAN displacements of hydrogen in our DFT code, 3 runs (237 atoms): 419 to 641 s each on 16 vCPUs (Intel Xeon)."]}